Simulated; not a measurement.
{"formula": "ZrGeMoO6", "space_group": "P4_2nm", "property": "refractive index and optical absorption", "method": {"name": "r²SCAN+U by independent particles, moved to HSE06's gap, without excitons, local fields, phonons or spin–orbit coupling", "program": "dft", "known_error": "We have no test on magnets, and in our tests on 54 other crystals with direct gaps over 1.2 eV, it missed the refractive index measured below the gap by 3% on average."}, "notes": ["In a magnet one shift for all transitions is crude, and those within an ion's own shell, which colour many such crystals, are missing.", "The onsets share the error of HSE06's gap. In our one test on a magnet of a 4d or 5d metal HSE06's gap was about 2 eV wider than the measured one, and in 44 magnetic insulators of 3d metals it missed by 0.7 eV on average.", "The remaining notes are on the crystal's structure and ground state.", "The gap in r²SCAN+U may be too narrow, but a U on Mo or W can also open a gap in a crystal that is really a metal.", "r²SCAN+U can choose the wrong magnetic order, or give one to a crystal that really has none."], "caution": "Some of these results are doubtful; see the notes after them.", "values": {"refractive_index_at_long_wavelengths": 2.26, "electronic_permittivity": 5.1, "refractive_index_at_589_nm": 2.25, "refractive_index_at_589_nm_by_polarisation": {"across c": 2.26, "along c": 2.22}, "birefringence_at_long_wavelengths": 0.11, "birefringence_at_589_nm": 0.031, "abbe_number": null, "onset_of_direct_absorption_at_1_per_μm_eV": 1.87, "onset_above_band_gap_eV": 0.1, "onset_of_direct_absorption_at_10_per_μm_eV": 3.63, "direct_absorption_at_589_nm_per_μm": 1.4, "efficiency_of_an_ideal_solar_cell_0.5_μm_thick_by_direct_absorption_percent": 14.4}, "structure": {"cell": {"a": 4.662, "c": 9.286}, "sites": [["Zr", "2a", 0, 0, 0], ["Ge", "2a", 0, 0, 0.3377], ["Mo", "2a", 0, 0, 0.6719], ["O", "4c", 0.1856, 0.1856, 0.4945], ["O", "4c", 0.1943, 0.1943, 0.1827], ["O", "4c", 0.2125, 0.2125, 0.8356]], "relaxed_in": "r²SCAN+U (U = 2.7 eV on Mo)", "starting_structure": "a calculated one from the Alexandria database"}, "ground_state": {"method": "r²SCAN+U", "program": "dft", "energy_above_hull_meV_per_atom": 95, "magnetic_order": "antiferromagnetic"}, "notes_on_the_results": {"notes": ["Every transition is moved up by 0.28 eV, which makes the least direct gap 1.81 eV, as in HSE06. The band gap in HSE06 is 1.76 eV, and without phonons nothing is absorbed between the two.", "The transition across r²SCAN+U's least direct gap is forbidden or nearly so: its Kane energy 2|p|²/m is under 0.01 eV. No transition at that point up to 3.0 eV higher has a mean Kane energy of 1 eV.", "The polarisations' onsets lie close together: their spread, from where one reaches 1 per μm to where all do, is 0.01 eV.", "Up to 9 eV, the mean ε₂, smoothed by 0.1 eV, has peaks of 0.69 at 2.0 eV, 2.9 at 3.9 eV, 3.9 at 5.1 eV and 5.6 at 8.1 eV.", "Light of 589 nm lies above the direct gap, so the index there is the real part of a complex one, which we haven't tested and which can change fast with the wavelength. The mean index doesn't rise from 656 nm to 486, where it is 2.47 and 2.43, so it has no Abbe number.", "Sunlight (AM1.5G) offers 20.6 mA/cm² above the band gap of 1.76 eV, of which a film 500 nm thick on a mirror, with no reflection at its front, absorbs 10.8. With only the radiative loss of a perfect absorber with that gap, a film's efficiency would be 14.4%.", "HSE06 can hold up moments and open a false gap in a compound of a 4d or 5d metal that is really a metal, as many ruthenates and molybdates are."]}, "run_times": {"this_property": ["HSE06 single point with band energies, 2 runs (36 atoms, 32 k-points, bands at 6 k-points, spin-polarised): 60 to 91 s each on 32 vCPUs (AMD EPYC).", "PBEsol+U single point, 2 runs (36 atoms, 9 k-points, spin-polarised): 11 to 14 s each on 4 vCPUs (AMD EPYC).", "PBEsol+U search for the lowest filling of the orbitals (36 atoms, 9 k-points, spin-polarised, light settings): 93 s on 4 vCPUs (AMD EPYC).", "r²SCAN+U single point with independent-particle optics (36 atoms, 100 k-points, 50-point k-mesh for the optics, 286 bands, k·p interpolation between the k-points, spin-polarised): 99 s on 16 vCPUs (AMD EPYC).", "r²SCAN+U single point with independent-particle optics (36 atoms, 100 k-points, 1 k-point for the optics, 89 empty bands, spin-polarised): 57 s on 16 vCPUs (AMD EPYC).", "Together these used 2.2 vCPU-hours."]}}